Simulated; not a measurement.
{"reaction": "Rh(iPr-amd)(cod) → Rh(iPr-amd) + cod", "what": "Loss of cod from (1,5-cyclooctadiene)(N,N'-diisopropylacetamidinato)rhodium as a neutral molecule, in the gas", "ligands": {"iPr-amd": "N,N'-diisopropylacetamidinato", "cod": "1,5-cyclooctadiene"}, "about": "Each species is calculated as one uncharged molecule in vacuum, in its lowest form found, whatever its form in a real solid, liquid or vapour. Molecules are chosen to fill series, and some have never been made.", "series": ["Loss of cod from Rh(cod)Z as a neutral molecule, in the gas"], "method": {"program": "The DFT code, in Gaussian basis sets, with all electrons and scalar relativity (X2C).", "structures": "Shapes, conformers and spins were searched with the learned potential OrbMol-v2. The lowest few of each spin were then relaxed in PBE0-D3(BJ), which also gave the harmonic vibrations. That used x2c-TZVPPall on C and H, and the energies' basis on other atoms.", "energies": "Single points on those structures, each with a search for lower electronic states, in x2c-TZVPPall (quadruple zeta from K on) with added diffuse functions, and with no counterpoise correction. Open shells are unrestricted, and so is a singlet where that lowers it. Each species has the spin that is lowest in ωB97M-V, which is the main method. ωB97M(2) is a double hybrid. Its second-order term can fail badly for a partly filled d shell, above all in the first row.", "thermal_terms": "An ideal gas at 1 bar, of rigid rotors with PBE0-D3(BJ)'s unscaled harmonic vibrations. The entropy of modes under about 100 cm⁻¹ is damped by Grimme's formula. Only one conformer counts, so entropies and free energies of floppy molecules are rough. All the methods share these terms, and the spin–orbit shift.", "charges_and_bond_orders": "Intrinsic charges and spin populations come from the DFT code's own form of intrinsic atomic orbitals, and bond orders are Wiberg–Mayer indices in similar orbitals.", "spin_orbit_coupling": "Its shift is that of self-consistent two-component PBE0, in a triple-zeta basis with spin–orbit core potentials on heavy atoms. A light degenerate radical has its first-order lowering instead, and a free F, Cl or Br atom has its hydride's shift plus that lowering (an atom's from the DFT code's built-in PBE atom)."}, "check_against_measurements": "This reaction counts as unchecked, as the check had too few cases like it. On 25 measured binding enthalpies of neutral ligands (mostly CO on transition metals, and amines and ethers on group 13), ωB97M-V is off by a mean of 13 kJ/mol (12%), and misses the marks that were set beforehand.", "check_of_the_search": "Of 139 random reactions that were searched again, with 2.5 times the effort and other random starts, 0 of 263 species and 2 of 32 saddles came out over 4 kJ/mol lower. The largest fall in a barrier was 41 kJ/mol (13%). The reaction enthalpies moved by a mean of 0.1 kJ/mol (0.04%). That leaves out 1 whose repeat hadn't ended.", "doubts": ["Some of these results are doubtful; see the notes after them."], "products_less_reactants": {"enthalpy_at_298_K_kJ_per_mol": {"ωB97M-V": 339.6, "PBE0-D3(BJ)": 362.4, "r²SCAN-D4": 388.8, "ωB97M(2)": 391.2}, "agreement": "The 4 values agree on its sign. They span 52 kJ/mol, or 15% of ωB97M-V's.", "its_parts_kJ_per_mol": {"ωB97M-V electronic energy": 348.6, "spin–orbit shift": -2.4, "PBE0-D3(BJ) zero-point energy": -10.1, "heating to 298 K": 3.6}, "PBE0-D3(BJ)_entropy_at_298_K_J_per_mol_K": 226, "ωB97M-V_Gibbs_energy_at_1_bar_kJ_per_mol": {"298 K": 272, "500 K": 226, "700 K": 182}, "D3(BJ)_dispersion's_part_of_PBE0's_value_kJ_per_mol": 34.9}, "the_broken_bond_in_PBE0-D3(BJ)": {"ligand": "cod", "binds": "by 4 of its 4 possible donor atoms", "distances_Å": {"Rh–C": [2.096, 2.102, 2.115, 2.124]}, "sum_of_those_bonds'_orders": 1.99, "ligand's_intrinsic_charge_e": -0.22, "ligand's_Bader_charge_e": -0.15, "electronic_energy_to_part_the_unrelaxed_fragments_kJ_per_mol": 477, "their_relaxation_afterwards_kJ_per_mol": {"the rest": -10, "the ligand": -94}}, "ceilings_on_the_rate": {"method": "A rough ceiling, as no path was searched: the equilibrium constant, times the rate at which the two products would rejoin if every collision of hard spheres 5 Å across did so, and at most kT/h. A barrier to rejoining, a change of spin or the need to line up makes the real rate lower, perhaps by powers of ten. It's the forward rate alone, in the high-pressure limit, so a small molecule at a reactor's pressure can be far slower, and a surface far faster. The rates aren't checked against measurements, and an error of 10 kJ/mol changes one 8-fold at 300 °C. The methods share their entropies, whose error can be tenfold too, and isn't in the spread.", "200 °C": {"log10_of_the_rate_per_s": {"ωB97M-V": -16.0, "PBE0-D3(BJ)": -18.5, "r²SCAN-D4": -21.4, "ωB97M(2)": -21.7}, "spread_across_methods_in_powers_of_ten": 5.7, "in_ωB97M-V": {"set_by": "the products' parting", "ΔH_kJ_per_mol": 338, "log10_of_the_prefactor_of_exp(−ΔH/RT)_per_s": 21.3}}, "300 °C": {"log10_of_the_rate_per_s": {"ωB97M-V": -9.5, "PBE0-D3(BJ)": -11.6, "r²SCAN-D4": -14.0, "ωB97M(2)": -14.2}, "spread_across_methods_in_powers_of_ten": 4.7, "in_ωB97M-V": {"set_by": "the products' parting", "ΔH_kJ_per_mol": 337, "log10_of_the_prefactor_of_exp(−ΔH/RT)_per_s": 21.1}}, "400 °C": {"log10_of_the_rate_per_s": {"ωB97M-V": -5.0, "PBE0-D3(BJ)": -6.8, "r²SCAN-D4": -8.8, "ωB97M(2)": -9.0}, "spread_across_methods_in_powers_of_ten": 4.0, "in_ωB97M-V": {"set_by": "the products' parting", "ΔH_kJ_per_mol": 335, "log10_of_the_prefactor_of_exp(−ΔH/RT)_per_s": 21.0}}}, "species": [{"species": "Rh(iPr-amd)(cod)", "name": "(1,5-cyclooctadiene)(N,N'-diisopropylacetamidinato)rhodium", "formula": "C16H29N2Rh", "spin": "singlet", "spins_tried": ["singlet", "triplet"], "starts_relaxed": {"by the learned potential": 66, "by DFT, until clearly higher": 2}, "in_PBE0-D3(BJ)": {"bonds_to_the_centre": [{"ligand": "iPr-amd", "count": 1, "binds": "by 2 of its 2 possible donor atoms", "distances_Å": {"Rh–N": [2.082, 2.094]}, "sum_of_those_bonds'_orders": 0.82, "ligand's_intrinsic_charge_e": -0.38}, {"ligand": "cod", "count": 1, "binds": "by 4 of its 4 possible donor atoms", "distances_Å": {"Rh–C": [2.096, 2.102, 2.115, 2.124]}, "sum_of_those_bonds'_orders": 1.99, "ligand's_intrinsic_charge_e": -0.22}], "angles_degrees": {"N–Rh–N": [63], "N–Rh–cod": [148]}, "centre's_charge_e": {"intrinsic": 0.59, "Bader": 0.62}, "dipole_moment_D": 1.29, "highest_filled_level_eV": -5.32, "orbital_gap_eV": 4.81, "zero_point_energy_kJ_per_mol": 1123.2, "entropy_at_298_K_J_per_mol_K": 625, "strongest_harmonic_infrared_bands_[cm⁻¹,km/mol]": [[1563, 393], [3002, 94], [3015, 102], [3067, 112], [3128, 154]], "atoms_Å": "Rh 0.000 0.000 0.000; C 3.466 -1.686 -0.522; C 3.043 -1.064 0.804; C 3.669 0.308 0.981; N 1.606 -0.980 0.920; C 0.844 -2.031 1.194; C 1.352 -3.361 1.664; N -0.441 -1.769 1.006; C -1.470 -2.773 1.114; C -2.791 -2.127 1.495; C -1.618 -3.588 -0.168; H 4.554 -1.724 -0.613; H 3.079 -2.702 -0.622; H 3.070 -1.097 -1.353; H 3.431 -1.695 1.614; H 3.409 0.964 0.149; H 3.324 0.772 1.906; H 4.757 0.230 1.016; H 1.227 -4.116 0.887; H 0.784 -3.693 2.534; H 2.403 -3.321 1.934; H -1.204 -3.469 1.921; H -3.148 -1.479 0.693; H -3.555 -2.885 1.678; H -2.676 -1.522 2.395; H -0.682 -4.083 -0.435; H -1.896 -2.938 -1.000; H -2.389 -4.353 -0.060; C -1.150 0.632 -2.674; C 0.015 1.622 -2.580; C 0.883 1.346 -1.372; C 0.717 1.971 -0.133; C -0.363 2.961 0.206; C -1.744 2.500 -0.266; C -1.863 0.995 -0.225; C -1.618 0.166 -1.322; H -1.980 1.062 -3.249; H -0.822 -0.251 -3.228; H 0.622 1.554 -3.485; H -0.352 2.649 -2.544; H 1.869 0.945 -1.593; H 1.581 2.017 0.523; H -0.377 3.071 1.293; H -0.124 3.953 -0.199; H -1.947 2.860 -1.276; H -2.513 2.942 0.370; H -2.496 0.602 0.565; H -2.109 -0.804 -1.329"}}, {"species": "Rh(iPr-amd)", "name": "(N,N'-diisopropylacetamidinato)rhodium", "formula": "C8H17N2Rh", "spin": "singlet", "⟨S²⟩_in_ωB97M-V": 0.043, "spins_tried": ["singlet", "triplet", "quintet"], "electronic_energies_of_other_low_spins_over_this_one_kJ_per_mol": {"triplet": {"ωB97M-V": 7.1, "PBE0-D3(BJ)": 3.6, "r²SCAN-D4": 5.0, "ωB97M(2)": 18.4}}, "starts_relaxed": {"by the learned potential": 78, "by DFT, until clearly higher": 5}, "in_PBE0-D3(BJ)": {"bonds_to_the_centre": [{"ligand": "iPr-amd", "count": 1, "binds": "by 2 of its 2 possible donor atoms", "distances_Å": {"Rh–N": [2.005, 2.006]}, "sum_of_those_bonds'_orders": 1.32, "ligand's_intrinsic_charge_e": -0.18}], "angles_degrees": {"N–Rh–N": [65]}, "centre's_charge_e": {"intrinsic": 0.18, "Bader": 0.32}, "dipole_moment_D": 1.53, "highest_filled_level_eV": -4.66, "orbital_gap_eV": 3.55, "zero_point_energy_kJ_per_mol": 638.4, "entropy_at_298_K_J_per_mol_K": 502, "strongest_harmonic_infrared_bands_[cm⁻¹,km/mol]": [[1355, 85], [1454, 110], [1555, 399], [3042, 87], [3120, 109]], "atoms_Å": "Rh 0.000 0.000 0.000; C -2.650 0.476 -2.537; C -1.754 1.631 -2.105; C -0.629 1.856 -3.099; N -1.194 1.400 -0.798; C -1.820 1.598 0.352; C -3.090 2.360 0.535; N -1.142 0.995 1.315; C -1.646 0.720 2.636; C -0.485 0.636 3.611; C -2.476 -0.559 2.656; H -2.079 -0.456 -2.531; H -3.043 0.637 -3.543; H -3.491 0.354 -1.853; H -2.361 2.545 -2.069; H -1.021 2.065 -4.095; H 0.002 2.688 -2.785; H -0.001 0.962 -3.160; H -3.090 2.885 1.489; H -3.225 3.090 -0.261; H -3.950 1.685 0.524; H -2.290 1.554 2.944; H -0.838 0.453 4.627; H 0.181 -0.183 3.328; H 0.096 1.559 3.599; H -1.868 -1.398 2.309; H -2.833 -0.780 3.664; H -3.338 -0.478 1.992"}}, {"species": "cod", "name": "1,5-cyclooctadiene", "formula": "C8H12", "smiles": "C1=C\\CC/C=C\\CC/1", "spin": "singlet"}], "notes_on_the_results": {"doubts": ["Without the double hybrid the functionals' values of the reaction energy still span 49 kJ/mol, and no CCSD(T) decides between them.", "In ωB97M-V the triplet of Rh(iPr-amd) is only 7 kJ/mol higher, which is too little to be sure of its spin."]}, "run_times": ["search over shapes, conformers and spins, with the learned potential OrbMol-v2, 3 runs (20 to 48 atoms): 30 to 1,209 s each on 4 vCPUs (AMD EPYC).", "PBE0-D3(BJ) relaxations and vibrations, in the DFT code (48 atoms): 807 s on 32 vCPUs (AMD EPYC).", "single points in four functionals, with PBE0's charges and bond orders, in the DFT code (48 atoms): 628 s on 32 vCPUs (AMD EPYC).", "PBE0-D3(BJ) relaxations and vibrations, in the DFT code (28 atoms): 1,530 s on 16 vCPUs (AMD EPYC).", "single points in four functionals, with PBE0's charges and bond orders, in the DFT code, 2 runs (28 atoms): 586 to 635 s each on 16 vCPUs (AMD EPYC).", "PBE0-D3(BJ) relaxations and vibrations, in the DFT code (20 atoms): 44 s on 8 vCPUs (AMD EPYC).", "single points in four functionals, with PBE0's charges and bond orders, in the DFT code (20 atoms): 51 s on 8 vCPUs (AMD EPYC).", "PBE0 single points without and with spin–orbit coupling, in the DFT code (48 atoms): 74 s on 16 vCPUs (AMD EPYC).", "PBE0 single points without and with spin–orbit coupling, in the DFT code, 2 runs (20 to 28 atoms): 7 to 361 s each on 8 vCPUs (AMD EPYC).", "PBE0-D3(BJ) single points of the two unrelaxed fragments, in the DFT code (28 atoms): 141 s on 16 vCPUs (AMD EPYC)."]}